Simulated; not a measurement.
{"formula": "Rb2RuO4", "space_group": "Pnma", "property": "phonon spectrum", "method": {"name": "harmonic phonons by finite displacements in r²SCAN", "program": "Our DFT code for the forces and phonopy 4.13 for the interpolation, with our own scripts for the force constants and sums", "known_error": "In our tests of r²SCAN, 11 of 136 crystals with a measured structure had an imaginary mode, and in 7 crystals whose lowest mode was at 20i to 73i cm⁻¹, VASP's lay within 9 cm⁻¹ of it."}, "notes": ["The force constants are from frozen waves at 8 distinct wavevectors, on a superlattice that is at least 12 Å across.", "Its magnetic state has less symmetry than its space group, as has any distortion that comes with it, which can split modes, and where it makes two kinds of one named point, the softer is listed.", "The LO–TO splitting is from Born charges and ε∞ found by perturbation theory in our DFT code with PBEsol+U, on the crystal as relaxed in PBEsol+U, with a U of 3.5 eV on Ru, so the longitudinal modes and the highest frequency are less sure than the rest.", "The optical frequencies at Γ are without the shift of the longitudinal modes.", "The zone's boundary is listed only where a wave doubles the cell.", "The dispersion's lines are in the reciprocal axes of the conventional cell, and run from Γ up to the wave that doubles the primitive cell. A point with * is interpolated, which is least sure for the lowest branches, and can make a real mode imaginary. At ζ = 0 the longitudinal modes have their shift for that direction. The moments make some equivalent directions unlike. Each line is only one of those, and its indices don't say which.", "A negative frequency is an imaginary one.", "Wavevectors q are in the reciprocal axes of the conventional cell.", "The remaining notes are on the crystal's structure and ground state.", "r²SCAN can choose the wrong magnetic order, or give one to a crystal that really has none."], "caution": "Some of these results are doubtful; see the notes after them.", "structure": {"cell": {"a": 8.098, "b": 6.219, "c": 11.041}, "sites": [["Rb", "4c", 0.007, 0.25, 0.2045], ["Rb", "4c", 0.342, 0.25, 0.9203], ["Ru", "4c", 0.2811, 0.25, 0.5778], ["O", "4c", 0.1956, 0.25, 0.4291], ["O", "4c", 0.4984, 0.25, 0.5758], ["O", "8d", 0.2024, 0.0182, 0.6513]], "relaxed_in": "r²SCAN", "starting_structure": "a calculated one from the Materials Project"}, "values": {"has_imaginary_modes": true, "most_imaginary_frequency_cm-1": -16, "most_imaginary_at": "Γ", "highest_frequency_cm-1": 857, "optical_frequencies_at_gamma_cm-1": [-16, 33, 34, 41, 41, 42, 45, 49, 51, 56, 57, 58, 61, 61, 63, 65, 70, 74, 77, 77, 79, 79, 81, 84, 86, 88, 90, 91, 92, 94, 99, 100, 102, 102, 102, 105, 108, 109, 111, 113, 114, 118, 118, 121, 122, 210, 211, 216, 226, 228, 230, 235, 237, 246, 252, 252, 253, 253, 261, 262, 266, 266, 268, 277, 280, 763, 771, 774, 776, 777, 777, 778, 792, 800, 807, 814, 814, 851, 852, 853, 854], "highest_longitudinal_frequency_at_gamma_cm-1": 857, "frequencies_at_zone_boundary_cm-1": {"q = (0, 0, 1/2)": [-12, -12, 26, 26, 40, 40, 41, 41, 44, 44, 47, 47, 58, 58, 60, 60, 66, 66, 66, 66, 73, 73, 77, 77, 79, 79, 85, 85, 88, 88, 88, 88, 95, 95, 103, 103, 104, 104, 109, 109, 114, 114, 117, 117, 118, 118, 127, 127, 211, 211, 227, 227, 233, 233, 238, 238, 250, 250, 253, 253, 256, 256, 266, 266, 267, 267, 279, 279, 768, 768, 776, 776, 778, 778, 796, 796, 807, 807, 818, 818, 852, 852, 853, 853], "q = (1/2, 0, 0)": [14, 14, 34, 34, 38, 38, 48, 48, 48, 48, 52, 52, 59, 59, 65, 65, 69, 69, 70, 70, 75, 75, 79, 79, 84, 84, 86, 86, 89, 89, 92, 92, 95, 95, 97, 97, 101, 101, 103, 103, 108, 108, 114, 114, 119, 119, 127, 127, 215, 215, 220, 220, 223, 223, 229, 229, 255, 255, 257, 257, 262, 262, 266, 266, 271, 271, 276, 276, 766, 766, 777, 777, 777, 777, 788, 788, 812, 812, 829, 829, 852, 852, 856, 856], "q = (0, 1/2, 0)": [22, 23, 30, 30, 44, 44, 47, 47, 52, 52, 58, 58, 60, 60, 60, 61, 62, 62, 69, 69, 74, 74, 77, 77, 83, 83, 85, 85, 90, 90, 94, 94, 97, 97, 100, 100, 104, 104, 110, 110, 116, 116, 117, 118, 121, 121, 121, 121, 212, 213, 228, 229, 235, 236, 238, 238, 246, 246, 248, 248, 259, 259, 267, 267, 272, 272, 277, 278, 767, 767, 769, 769, 791, 791, 793, 793, 804, 804, 826, 826, 849, 850, 851, 851], "q = (0, 1/2, 1/2)": [22, 22, 36, 36, 36, 36, 47, 47, 51, 51, 54, 54, 60, 60, 62, 62, 67, 67, 69, 69, 70, 70, 77, 77, 85, 85, 86, 86, 92, 92, 93, 93, 98, 98, 99, 99, 107, 107, 108, 108, 115, 115, 120, 120, 120, 120, 121, 121, 211, 211, 230, 230, 235, 235, 238, 238, 247, 247, 247, 247, 260, 260, 267, 267, 272, 272, 278, 278, 765, 765, 770, 770, 789, 789, 798, 798, 802, 802, 826, 826, 850, 850, 851, 851], "q = (1/2, 0, 1/2)": [31, 31, 33, 33, 38, 38, 39, 39, 41, 41, 56, 56, 61, 61, 62, 62, 74, 74, 74, 74, 78, 78, 79, 79, 81, 81, 84, 84, 88, 88, 89, 89, 97, 97, 99, 99, 102, 102, 105, 105, 110, 110, 114, 114, 118, 118, 122, 122, 215, 215, 220, 220, 226, 226, 227, 227, 255, 255, 257, 257, 261, 261, 266, 266, 272, 272, 275, 275, 771, 771, 777, 777, 777, 777, 784, 784, 814, 814, 825, 825, 852, 852, 856, 856], "q = (1/2, 1/2, 1/2)": [41, 41, 41, 41, 49, 49, 49, 49, 55, 55, 55, 55, 64, 64, 64, 64, 69, 69, 69, 69, 79, 79, 79, 79, 87, 87, 87, 87, 91, 91, 91, 91, 98, 98, 98, 98, 105, 105, 105, 105, 113, 113, 113, 113, 119, 119, 119, 119, 219, 219, 219, 219, 228, 228, 228, 228, 257, 257, 257, 257, 261, 261, 261, 261, 272, 272, 272, 272, 767, 767, 767, 767, 794, 794, 794, 794, 815, 815, 815, 815, 851, 851, 851, 851], "q = (1/2, 1/2, 0)": [43, 43, 43, 43, 47, 47, 47, 47, 57, 57, 57, 57, 63, 63, 63, 63, 74, 74, 74, 74, 77, 77, 77, 77, 83, 83, 83, 83, 90, 90, 90, 90, 100, 100, 100, 100, 103, 103, 103, 103, 114, 114, 115, 115, 120, 120, 120, 120, 218, 218, 219, 219, 228, 228, 229, 229, 256, 256, 256, 256, 262, 262, 262, 262, 271, 271, 272, 272, 767, 767, 768, 768, 796, 796, 796, 796, 814, 814, 814, 814, 851, 851, 851, 851]}, "dispersion_cm-1": {"(ζ, 0, 0)": {"ζ = 0": [-16, 0, 0, 0, 33, 34, 41, 41, 42, 45, 49, 51, 56, 57, 58, 61, 61, 63, 65, 70, 74, 77, 77, 79, 80, 81, 84, 86, 88, 90, 91, 92, 94, 99, 101, 102, 102, 105, 105, 108, 109, 111, 113, 114, 118, 118, 122, 144, 210, 211, 216, 226, 228, 230, 237, 239, 246, 252, 253, 253, 258, 262, 266, 266, 268, 277, 278, 280, 763, 771, 774, 776, 777, 777, 778, 800, 807, 813, 814, 835, 851, 852, 854, 857], "ζ = 1/4*": [-11, 15, 19, 34, 36, 38, 42, 42, 46, 48, 50, 52, 56, 56, 61, 61, 64, 65, 66, 71, 78, 79, 79, 80, 80, 82, 82, 85, 87, 92, 93, 93, 93, 94, 97, 100, 101, 102, 104, 107, 110, 111, 114, 114, 118, 118, 123, 138, 212, 213, 218, 223, 225, 228, 231, 235, 251, 254, 255, 255, 262, 262, 265, 266, 267, 275, 278, 278, 764, 769, 776, 777, 777, 778, 779, 797, 809, 813, 819, 834, 851, 853, 853, 857], "ζ = 1/2": [14, 14, 34, 34, 38, 38, 48, 48, 48, 48, 52, 52, 59, 59, 65, 65, 69, 69, 70, 70, 75, 75, 79, 79, 84, 84, 86, 86, 89, 89, 92, 92, 95, 95, 97, 97, 101, 101, 103, 103, 108, 108, 114, 114, 119, 119, 127, 127, 215, 215, 220, 220, 223, 223, 229, 229, 255, 255, 257, 257, 262, 262, 266, 266, 271, 271, 276, 276, 766, 766, 777, 777, 777, 777, 788, 788, 812, 812, 829, 829, 852, 852, 856, 856]}, "(0, ζ, 0)": {"ζ = 0": [-16, 0, 0, 0, 33, 34, 41, 41, 45, 49, 51, 52, 56, 57, 58, 61, 61, 63, 65, 72, 74, 77, 77, 79, 79, 84, 86, 88, 90, 90, 91, 92, 94, 99, 101, 102, 102, 103, 108, 109, 111, 113, 114, 118, 118, 121, 122, 129, 210, 216, 226, 228, 230, 235, 236, 237, 246, 252, 253, 253, 253, 261, 262, 266, 266, 268, 277, 280, 763, 771, 774, 776, 777, 778, 792, 800, 807, 814, 815, 821, 851, 852, 853, 854], "ζ = 1/4*": [5, 21, 23, 26, 39, 40, 43, 44, 50, 54, 56, 57, 57, 59, 59, 59, 61, 66, 70, 71, 72, 74, 76, 79, 80, 80, 81, 85, 90, 91, 92, 95, 97, 97, 100, 103, 105, 106, 108, 109, 113, 114, 116, 116, 119, 121, 123, 124, 210, 215, 226, 230, 231, 236, 236, 240, 246, 248, 249, 253, 256, 260, 262, 268, 269, 270, 277, 280, 764, 769, 771, 774, 783, 785, 792, 798, 806, 809, 820, 824, 850, 851, 852, 853], "ζ = 1/2": [22, 23, 30, 30, 44, 44, 47, 47, 52, 52, 58, 58, 60, 60, 60, 61, 62, 62, 69, 69, 74, 74, 77, 77, 83, 83, 85, 85, 90, 90, 94, 94, 97, 97, 100, 100, 104, 104, 110, 110, 116, 116, 117, 118, 121, 121, 121, 121, 212, 213, 228, 229, 235, 236, 238, 238, 246, 246, 248, 248, 259, 259, 267, 267, 272, 272, 277, 278, 767, 767, 769, 769, 791, 791, 793, 793, 804, 804, 826, 826, 849, 850, 851, 851]}, "(0, 0, ζ)": {"ζ = 0": [-16, 0, 0, 0, 33, 34, 41, 42, 42, 45, 49, 51, 56, 57, 58, 61, 61, 63, 70, 71, 74, 77, 77, 79, 79, 81, 84, 86, 88, 91, 91, 92, 94, 99, 101, 102, 103, 105, 108, 108, 111, 113, 114, 115, 118, 121, 122, 136, 210, 211, 226, 228, 230, 235, 237, 238, 248, 252, 252, 253, 253, 261, 262, 266, 266, 268, 277, 281, 763, 774, 776, 777, 777, 778, 792, 800, 801, 814, 815, 816, 851, 852, 853, 854], "ζ = 1/4*": [-15, -6, 14, 23, 32, 37, 38, 42, 43, 47, 49, 51, 56, 57, 59, 60, 62, 63, 71, 73, 73, 73, 74, 77, 79, 82, 83, 85, 88, 89, 90, 92, 92, 98, 101, 102, 104, 106, 108, 109, 113, 114, 114, 116, 118, 120, 122, 134, 210, 211, 227, 228, 231, 235, 237, 238, 249, 251, 253, 253, 254, 259, 264, 266, 266, 268, 278, 281, 764, 772, 776, 777, 777, 778, 793, 799, 804, 811, 817, 817, 851, 852, 853, 853], "ζ = 1/2": [-12, -12, 26, 26, 40, 40, 41, 41, 44, 44, 47, 47, 58, 58, 60, 60, 66, 66, 66, 66, 73, 73, 77, 77, 79, 79, 85, 85, 88, 88, 88, 88, 95, 95, 103, 103, 104, 104, 109, 109, 114, 114, 117, 117, 118, 118, 127, 127, 211, 211, 227, 227, 233, 233, 238, 238, 250, 250, 253, 253, 256, 256, 266, 266, 267, 267, 279, 279, 768, 768, 776, 776, 778, 778, 796, 796, 807, 807, 818, 818, 852, 852, 853, 853]}}, "density_of_states": {"bin_width_cm-1": 50, "percent_of_modes": [10, 31, 15, 0, 10, 13, 0, 0, 0, 0, 0, 0, 0, 0, 0, 9, 5, 5], "percent_imaginary": 0.1}, "mean_frequency_cm-1": null, "zero_point_energy_meV_per_atom": null, "vibrational_entropy_J_per_K_mol_atoms": null, "isochoric_heat_capacity_J_per_K_mol_atoms": null}, "ground_state": {"method": "r²SCAN", "program": "our DFT code", "energy_above_hull_meV_per_atom": 0, "magnetic_order": "antiferromagnetic"}, "notes_on_the_results": {"notes": ["There are imaginary modes at 2 of the 8 wavevectors that were calculated. The lowest calculated mode is 16i cm⁻¹ at Γ. It has 51% of its kinetic energy on O, 35% on Rb and 13% on Ru, and moves the atoms mostly along b. O moves furthest. So the crystal would probably distort at 0 K, unless zero-point motion prevents it. Heat can make such a structure stable, which harmonic phonons can't show.", "The sums over the modes don't count as values, since they need every mode to be real. With every imaginary mode, which is 0.1% of all, taken as a real one of the same size, the sums over the zone give a mean frequency of 258 cm⁻¹, a zero-point energy of 47.9 meV per atom, and at 298 K an entropy of 35.1 and a heat capacity of 20.9 J/(K·mol of atoms). The lowest gap in the spectrum runs from 144 to 210 cm⁻¹.", "The forces are those of its calculated antiferromagnetic order at 0 K.", "The remaining notes are on the crystal's structure and ground state.", "Learned potentials relaxed some other structures of this formula and put them higher, and DFT didn't calculate them, so one may still be lower.", "Without a U, the gap in r²SCAN of a compound with moments on an open d shell can be several times too narrow.", "The ground state leaves out spin–orbit coupling, which is strong on Ru, and can change or remove the moments, and with them the order and any gap."]}, "run_times": {"this_property": ["Our DFT code, r²SCAN single point, 190 runs (spin-polarised): from 34 s (56 atoms, 24 k-points) to 2.3 min (112 atoms, 12 k-points) on 16 vCPUs (AMD EPYC), summing to 5.0 h.", "Our DFT code, PBEsol+U single point, 3 runs (56 atoms, spin-polarised): from 14 s (12 k-points) to 27 s (40 k-points) on 16 vCPUs (AMD EPYC), summing to 57 s.", "Our DFT code, PBEsol+U search for the lowest filling of the orbitals (56 atoms, 4 k-points, spin-polarised, light settings): 37 s on 4 vCPUs (AMD EPYC).", "Our DFT code, PBEsol+U relaxation (56 atoms, 12 k-points, spin-polarised, 8 steps): 38 s on 16 vCPUs (AMD EPYC).", "Our DFT code, PBEsol+U single point with band energies, 3 runs (56 atoms, 40 k-points, spin-polarised): from 41 s (bands at 10 k-points) to 88 s (bands at 56 k-points) on 16 vCPUs (AMD EPYC), summing to 3.4 min.", "Our DFT code, PBEsol+U DFPT permittivity and Born charges with their ground state (56 atoms, 24 k-points, further k-points of its own for the field's response, spin-polarised): 3.4 min on 16 vCPUs (AMD EPYC).", "phonopy, phonon spectrum and thermal properties from given force constants (28 atoms): 8 s on 4 vCPUs (AMD EPYC).", "phonopy, phonon density of states from given force constants (28 atoms): 3 s on 4 vCPUs (AMD EPYC).", "phonopy, phonon dispersion from given force constants (28 atoms): 2 s on 4 vCPUs (AMD EPYC).", "Together these used 82 vCPU-hours."]}}